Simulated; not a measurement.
{"step": "CH2CHCCH* → CH2CHCC* + H*", "face": "Mo(321)", "about": "Part of a network of reactions for the thermal atomic layer deposition of Mo on itself. The slab was cut from the crystal at rev-vdW-DF2's lattice (a = 3.149 Å), and is 8.2 Å thick, with its lowest 45% of atoms held. It has narrow (110) terraces, between close-packed steps. In rev-vdW-DF2's tests of this slab with Cl, CO and an adatom, a finer k-mesh than the energies' moved an energy of adsorption by up to 0.02 eV (0.9%), a wider cell (where the site was the same) by 0.010 eV (0.5%), and more held layers by 0.007 eV (0.4%), where the percentages are of those energies' mean size.", "method": "Plane-wave PAW DFT in our DFT code. rev-vdW-DF2 made the structures and vibrations, from starts that learned potentials proposed, and r²SCAN+rVV10, optB88-vdW and RPBE are single points on those structures. optB88-vdW is close kin to rev-vdW-DF2, so their agreement shows little, and RPBE has no dispersion, so it binds large fragments too weakly. A star marks what is adsorbed. Each fragment is alone in its cell on a clean face, where a film that grows is crowded and rough. Energies are electronic, with no zero-point energy unless they say so. The slab is Mo66, with its lowest 30 atoms held, in a cell of 1.11 nm² by 25 Å, with a dipole correction. Its k-mesh is 2×2 shifted for structures and 3×3 for energies, which are extrapolated from a Gaussian smearing of 0.2 eV. Each energy had a search for lower electronic states. rev-vdW-DF2's also tested for a magnet, and the other methods have spin only where it found one. Wavenumbers are with the slab held still, so by the reduced mass the stretch of a bond to one of its atoms is too low, by up to about half where that atom is much the lighter. Reactants and products are each at their lowest found, and apart, from runs that aren't among those timed here. Free molecules and solids were relaxed in rev-vdW-DF2 too, in cells and meshes of their own, and each method has one cutoff for them and the slab. Atoms count as bonded within 1.22 times the sum of their covalent radii plus 0.1 Å, and hollows of different stacking aren't told apart.", "search": "The learned potential PET-MAD began 18 scans and 40 guesses with the bonds half made, and refined the lowest, which it also tried at 24 other places. Another learned potential climbed from 32 copies of the lowest tops. DFT tried 2 of the lowest paths, and a lower one may exist. Moves between sites and conformers are taken to be faster than the step. One calculator jumped between all these structures, which is the likely cause of any warning on its trajectory's energy.", "known_errors": ["Against 15 barriers of small molecules on Ru, Rh, Ir and NiAl, derived from measurements (three are those of functionals that match molecular beams, one of them RPBE), the mean absolute error was 0.41 eV (46% of the mean size) in rev-vdW-DF2, 0.50 (55%) in r²SCAN+rVV10, 0.35 (39%) in optB88-vdW and 0.16 (18%) in RPBE. On average rev-vdW-DF2 put the 7 from the gas 0.56 eV (77%) too low, the 5 splittings on the surface 0.29 eV (31%) too low and the 3 recombinations 0.28 eV (22%) too high. In rev-vdW-DF2, 29 differences between them of over 0.2 eV (0.87 on average) were 58% off, and 86% had the right sign. So rev-vdW-DF2 missed our pass mark (0.2 eV and 25%, with differences under 50% off and 85% right in sign). RPBE met it. Trends between faces are barely tested. No measured case had a halogen, a precursor or a large ligand, or was on Mo or a silicide.", "A random 162 steps were searched again on PET-MAD alone, about three times as hard and from another seed. In rev-vdW-DF2 its top was over 0.1 eV lower (about 14% of a typical barrier) in 24, and that much higher in 11. Only 10 of the lower ones were converged saddles that lead to the products, and those were at most 0.5 eV lower.", "As a test of the program alone, VASP made r²SCAN+rVV10 single points on the same structures for 1099 steps of smaller fragments without spin. Its barriers differed from our DFT code's by a mean 0.004 eV (0.6% of their mean size), and by at most 0.03."], "outcome": "The top is a saddle that was converged on DFT's forces, with a negative curvature along its mode. DFT relaxations from its two sides gave the structures before and after it. Those could stop at 0.05 eV/Å, so either may be a shelf and no true minimum.", "top_above_the_reactants_eV": {"rev-vdW-DF2": 0.9, "r²SCAN+rVV10": 0.87, "optB88-vdW": 0.94, "RPBE": 0.95, "range": "0.08 eV, 9% of their mean size (0.07 eV without RPBE)"}, "top_above_the_free_molecule_eV": {"rev-vdW-DF2": -4.13, "r²SCAN+rVV10": -4.6, "optB88-vdW": -3.81, "RPBE": -2.73, "range": "1.87 eV, 49% of their mean size (0.79 eV without RPBE)", "signs": "agree"}, "reaction_energy_eV": {"rev-vdW-DF2": -0.11, "r²SCAN+rVV10": -0.19, "optB88-vdW": -0.12, "RPBE": -0.15, "range": "0.08 eV, 56% of their mean size (0.08 eV without RPBE)", "signs": "agree"}, "rates": {"about": "By transition-state theory, at kT/h over the highest in free energy of the top and the two sides, with no tunnelling, diffusion or count of equivalent paths. Where two fragments meet, a constant is per site, and is to be multiplied by both coverages. The adsorbate's atoms vibrate harmonically on a rigid slab, with imaginary modes and those under 50 cm⁻¹ raised to that, which understates the entropy of what is loosely bound.", "°C": [200, 300, 400], "forward": {"rev-vdW-DF2_zero_point_change_to_the_top_eV": -0.15, "rev-vdW-DF2_prefactor_over_the_top_at_300_°C_per_s": "1.3e+13", "log10_rate_constant_per_s": {"rev-vdW-DF2": [5.1, 6.6, 7.6], "r²SCAN+rVV10": [5.5, 6.9, 7.9], "optB88-vdW": [4.6, 6.2, 7.3], "RPBE": [4.6, 6.1, 7.2], "range": [0.9, 0.8, 0.7], "range_without_RPBE": [0.9, 0.7, 0.6]}}, "backward": {"rev-vdW-DF2_zero_point_change_to_the_top_eV": -0.05, "rev-vdW-DF2_prefactor_over_the_top_at_300_°C_per_s": "9.9e+12", "log10_rate_constant_per_s": {"rev-vdW-DF2": [2.8, 4.6, 5.9], "r²SCAN+rVV10": [2.2, 4.1, 5.5], "optB88-vdW": [2.2, 4.1, 5.5], "RPBE": [1.8, 3.8, 5.2], "range": [1.0, 0.8, 0.7], "range_without_RPBE": [0.6, 0.5, 0.4]}}, "from_the_gas": {"about": "Of an ideal gas that is trapped at every collision, and then either leaves or takes this step, on 15 sites a nm².", "collisions_per_site_and_s_at_10_Pa": [11000.0, 10000.0, 9400.0], "log10_chance_per_collision": {"rev-vdW-DF2": [0.0, 0.0, 0.0], "r²SCAN+rVV10": [0.0, 0.0, 0.0], "optB88-vdW": [0.0, 0.0, 0.0], "RPBE": [0.0, 0.0, 0.0], "range": [0.0, 0.0, 0.0], "range_without_RPBE": [0.0, 0.0, 0.0]}}}, "in_rev-vdW-DF2": {"apart": {"CH2CHCCH*": "C to 3 Mo; C to 4 Mo; C to 1 Mo; C to 2 Mo; H to 1 Mo", "CH2CHCC*": "C to 3 Mo; C to 4 Mo; C to 1 Mo; C to 2 Mo; H to 1 Mo", "H*": "H to 2 Mo"}, "along_the_path": {"before": {"eV_against_the_top_on_the_structures_mesh": -0.31, "parting_C1–H2_Å": 1.14, "bonded": "C to 4 Mo; C to 3 Mo (×2); C to 1 Mo; H to 1 Mo"}, "top": {"eV_against_the_top_on_the_structures_mesh": 0.0, "parting_C1–H2_Å": 1.43, "bonded": "C to 4 Mo; H to 1 Mo (×2); C to 3 Mo (×2); C to 1 Mo"}, "after": {"eV_against_the_top_on_the_structures_mesh": -0.74, "parting_C1–H2_Å": 2.71, "bonded": "C to 4 Mo; H to 2 Mo; C to 3 Mo (×2); C to 1 Mo; H to 1 Mo"}}, "at_the_top": {"bonds_to_the_slab_Å": {"C1–Mo(s)": [2.08, 2.19, 2.5, 2.66], "H2–Mo(s)": [1.88], "C3–Mo(s)": [2.14, 2.35, 2.63], "C4–Mo(s)": [2.24], "C6–Mo(s)": [2.38, 2.49, 2.5], "H7–Mo(s)": [2.11]}, "own_bonds_Å": {"C1–C3": 1.41, "C3–C4": 1.42, "C4–H5": 1.1, "C4–C6": 1.48, "C6–H7": 1.14, "C6–H8": 1.11}, "bader_charge_e": -1.77, "bader_charges_e": {"C1": -0.67, "H2": -0.17, "C3": -0.44, "C4": -0.14, "H5": 0.05, "C6": -0.39, "H7": -0.04, "H8": 0.02}, "work_function_eV": {"clean": 4.45, "with_it": 4.29}, "d_band_centre_of_the_bonded_atoms_when_clean_eV": -0.19, "largest_move_of_a_slab_atom_Å": 0.13, "wavenumbers_cm-1": "813i 192 195 264 309 344 404 446 481 612 655 740 761 910 1017 1060 1110 1242 1319 1401 1455 2469 2907 3023", "structure_Å": "C1 0.00 0.00 0.40; H2 -1.05 -0.45 1.25; C3 0.50 1.28 0.70; C4 0.13 2.41 1.48; H5 -0.76 2.43 2.11; C6 1.10 3.53 1.51; H7 2.13 3.16 1.84; H8 0.79 4.33 2.21; Mo(s) -0.84 0.72 -1.50; Mo(s) 1.21 -1.19 -1.45; Mo(s) 2.12 1.18 -0.70; Mo(s) -0.83 -1.87 0.04; Mo(s) 0.12 3.18 -0.62; Mo(s) 3.09 3.57 0.01; Mo(s) 1.10 5.54 0.03"}}, "notes": ["No barrier was sought between the gas and its adsorbed state."], "run_times": ["a search for a fragment's poses with the learned potential PET-MAD (74 atoms): 429 s on 16 vCPUs (Intel Xeon).", "a search for a step's saddles with the learned potential PET-MAD (74 atoms): 445 s on 16 vCPUs (Intel Xeon).", "rev-vdW-DF2 search for a saddle and its ends in our DFT code, with the learned potential PET-MAD choosing the steps (74 atoms): 707 s on 16 vCPUs (Intel Xeon).", "rev-vdW-DF2 relaxation of a slab in our DFT code (66 atoms): 29 s on 16 vCPUs (AMD EPYC).", "rev-vdW-DF2 single point on a slab in our DFT code, with a search for lower electronic states, 3 runs (66 to 74 atoms): 16 to 301 s each on 16 vCPUs (AMD EPYC).", "r²SCAN+rVV10 single point on a slab in our DFT code, with a search for lower electronic states, 2 runs (66 to 74 atoms): 117 to 312 s each on 16 vCPUs (AMD EPYC, Intel Xeon).", "optB88-vdW single point on a slab in our DFT code, with a search for lower electronic states, 2 runs (66 to 74 atoms): 36 to 56 s each on 16 vCPUs (AMD EPYC).", "RPBE single point on a slab in our DFT code, with a search for lower electronic states, 2 runs (66 to 74 atoms): 34 to 133 s each on 16 vCPUs (AMD EPYC, Intel Xeon).", "searches for saddles and their ends with a learned potential, and not DFT (74 atoms): 23 s on one shared H100.", "rev-vdW-DF2 force constants of an adsorbate by finite differences in our DFT code, 2 runs (74 atoms): 426 to 462 s each on 16 vCPUs (AMD EPYC, Intel Xeon)."]}